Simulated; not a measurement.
{"formula": "Cs2Rb3NpS6", "space_group": "C2/m", "property": "electric field gradients and quadrupole couplings", "method": {"name": "r²SCAN+rVV10", "program": "dft", "known_error": "In our tests on 74 crystals, 83 quadrupole couplings of various elements lay typically 10% from the measured ones, and within 25% four times in five, though small ones can be far off."}, "notes": ["The gradients are for atoms at rest. Vzz is the tensor's principal value of largest size. A coupling is the size of eQVzz/h, for the isotope's tabulated quadrupole moment Q (Stone, IAEA, INDC(NDS)-0833, 2021). A site's number counts its element's sites in the structure's order.", "Spin–orbit coupling is left out, which can move the gradients at and beside Np. In our tests it moved some heavy elements' by next to nothing, and Bi's in Bi₂Se₃ by over half.", "The remaining notes are on the crystal's structure and ground state.", "With spin–orbit coupling a gap in r²SCAN+rVV10 is usually too narrow, so it needn't be nearer the real one than the gap without."], "caution": "Some of these results are doubtful; see the notes after them.", "values": {"sites": {"Cs": {"Vzz_1e21_V_per_m2": 10.3, "asymmetry": 0.18, "isotope": "133Cs", "quadrupole_coupling_size_MHz": 0.856, "highest_NQR_line_MHz": 0.183}, "Rb1": {"Vzz_1e21_V_per_m2": -9.53, "asymmetry": 0.93, "Vzz_axis": "at 34° to its shortest bond (to S)", "isotope": "87Rb", "quadrupole_coupling_size_MHz": 30.8, "highest_NQR_line_MHz": 17.5}, "Rb2": {"Vzz_1e21_V_per_m2": -3.91, "asymmetry": 0.67, "Vzz_axis": "at 15° to its shortest bond (to S)", "isotope": "87Rb", "quadrupole_coupling_size_MHz": 12.6, "highest_NQR_line_MHz": 6.76}, "Np": {"Vzz_1e21_V_per_m2": null}, "S1": {"Vzz_1e21_V_per_m2": 2.96, "asymmetry": 0.06, "isotope": "33S", "quadrupole_coupling_size_MHz": 4.98, "highest_NQR_line_MHz": 2.49}, "S2": {"Vzz_1e21_V_per_m2": 3.19, "asymmetry": 0.04, "isotope": "33S", "quadrupole_coupling_size_MHz": 5.35, "highest_NQR_line_MHz": 2.67}}}, "structure": {"cell": {"a": 8.273, "b": 13.887, "c": 7.558, "beta": 111.94}, "sites": [["Cs", "4g", 0, 0.1626, 0], ["Rb", "2c", 0, 0, 0.5], ["Rb", "4h", 0, 0.3225, 0.5], ["Np", "2b", 0, 0.5, 0], ["S", "4i", 0.3254, 0, 0.2057], ["S", "8j", 0.1959, 0.3712, 0.2077]], "relaxed_in": "r²SCAN+rVV10", "starting_structure": "a calculated one from the Alexandria database"}, "ground_state": {"method": "r²SCAN+rVV10", "program": "dft", "energy_above_hull_meV_per_atom": 138, "magnetic_order": "none"}, "notes_on_the_results": {"notes": ["In 10²¹ V/m², Vzz comes out as +1.69 (asymmetry 0.90) at Np. That isn't given as a value, since the f shell may be partly filled, and this calculation can't be relied on for which of its orbitals are filled.", "Where the asymmetry is near 1, Vzz's sign and axis say little.", "The remaining notes are on the crystal's structure and ground state.", "At its size, the gap in r²SCAN+rVV10 is typically 20 to 40% too narrow, by our tests, and can be under half the real one."]}, "run_times": {"this_property": ["r²SCAN+rVV10 single point with electric field gradients (12 atoms, 5×5×5 k-mesh): 35 s on 16 vCPUs (Intel Xeon)."]}}